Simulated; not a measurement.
{"material": "amorphous SiO₂/largely crystalline HfO₂ with an oxide layer of 75% Ba and 25% Y", "family": "dipole layers between amorphous silica and largely crystalline hafnia", "design": {"dopant": "Ba", "codopant": "Y", "share": 25}, "added_cations_1e14_per_cm2": {"Ba": 5.44, "Y": 1.81}, "method": "Learned potentials made this structure. NEP89 quenched the two films, and PET-MAD relaxed them, and then, with every mass set to 25 u, melted the middle of the stack at 5000 K, held it at 3200 K for 4.5 ps, cooled it to 1400 K in 9 ps and then to 100 K, and relaxed it. r²SCAN at 500 eV (PAW, Γ point, dipole correction) then relaxed it for up to 12 steps, towards 0.12 eV/Å. Atoms tagged 0 stayed where the potentials put them, and those tagged 2 moved as one body. The undoped stacks' and crystalline oxides' values were calculated beforehand in the DFT code, with the same PAW files. A threshold shift is the vacuum step of a blank, which is the same stack with a layer of HfO₂, less this stack's.", "check_against_measurements": "This method missed its check: for six elements, differences between mean shifts were 0.32 V off, where 0.25 was allowed and predicting no change gives 0.44. That supports a large change's direction, and not its size. The other quantities are unchecked. No measured shift was compared for Ba. Measured with Y alone, in other stacks: −0.14 V for 0.1 nm of its oxide, and −0.22 V for 0.7 nm (Zheng et al., IEEE Transactions on Electron Devices, 2022).", "limits": "There is no silicon channel, gate metal or fixed charge, and the layer was put at the interface by hand. The potentials have no explicit long-range electrostatics. PET-MAD's energies favour large dipoles more than r²SCAN's do, so it probably exaggerates differences between layers. The slab's free faces can set its gap. The melt's height is fixed by an assumed volume for each oxide, which the added thickness mostly repeats.", "note": "This is one small glass. Its step scatters from glass to glass by 0.6 to 1.2 V, depending on the layer, so only the mean of many is a prediction. A state's shares are as the DFT code divides it among the atoms, and another division would give other shares.", "zero_of_the_shifts": "The blank only adds HfO₂ to HfO₂, which should shift nothing, yet its vacuum step lies 0.26 ± 0.05 V from that of the stack with no layer, for an unknown cause. So the zero of these shifts is unsure by about that much, and those from the blank were mostly more negative than the measured ones.", "threshold_shift_of_all_cells_V": {"mean": -1.22, "standard_error": 0.086, "cells": 128, "mean_from_the_stack_with_no_layer": -0.955}, "r2SCAN": {"vacuum_step_hafnia_less_silica_eV": -0.095, "slab_gap_eV": 3.655, "highest_filled_state_shares": {"O": 0.96, "Si": 0.0, "Hf": 0.04, "Ba": 0.0, "Y": 0.0}, "lowest_empty_state_shares": {"O": 0.59, "Si": 0.34, "Hf": 0.01, "Ba": 0.06, "Y": 0.0}, "threshold_shift_V": -1.523, "largest_force_left_eV_per_angstrom": 0.046, "dopants": {"Ba": {"effective_coordination_number": 5.72, "oxygen_bond_angstrom": 2.734, "share_of_its_oxygens_on_Si": 0.45, "share_of_its_oxygens_on_Hf": 0.61}, "Y": {"effective_coordination_number": 5.91, "oxygen_bond_angstrom": 2.299, "share_of_its_oxygens_on_Si": 0.23, "share_of_its_oxygens_on_Hf": 0.85}}, "Si_O_Si_bridges": 44, "oxygens_on_one_Si": 8, "O_O_bonds": 0}, "structure_from_the_learned_potentials": {"cell_angstrom": [10.5, 10.5, 29.0], "elements": "O O O O Si O Si O O O O O Si O O Si Si Si O Si Si O O O Si O Si O O Si O O O Si O O O O O Si Si O O Si O O O O O Si Si O O O O O O Si Si O Si O O O Si Si O O Si O O Si O O Hf Hf O O O O O O O O O Hf Hf O Hf O Hf Hf Hf Hf O O Hf O Hf O O O O O O O O Hf Hf O Hf Hf Hf O O O Hf O O O O O O Hf O Hf O O O O O O Hf Hf O O O Hf O O O O Hf Hf O Ba O Ba O O Y Ba Y O O Ba Ba Ba O O O", "tags": "10110000110111101011100100001110110111110001000101110100000011100101001011211212112221121211122221221211121222221122222121121111121221211112221211111111111111111", "positions_angstrom": [[7.378, 8.01, 12.757], [8.443, 6.073, 7.563], [5.918, 4.69, 12.125], [0.999, 6.898, 18.197], [9.724, 2.888, 8.044], [2.887, 0.908, 7.749], [4.263, 3.494, 6.716], [10.034, 6.24, 5.553], [0.701, 8.596, 9.929], [2.734, 9.548, 11.506], [4.219, 4.968, 6.05], [9.784, 6.386, 10.059], [3.717, 1.728, 8.816], [4.858, 5.284, 9.872], [0.956, 3.042, 11.136], [7.697, 0.242, 5.574], [1.613, 0.03, 12.184], [8.454, 5.959, 5.93], [5.208, 0.019, 11.214], [2.511, 2.622, 11.522], [4.794, 5.2, 13.339], [3.634, 6.554, 7.911], [2.22, 6.694, 5.747], [0.379, 0.501, 11.2], [1.938, 1.7, 6.662], [7.77, 4.581, 5.34], [6.352, 8.117, 5.834], [4.83, 7.526, 5.689], [7.538, 4.908, 9.909], [6.004, 0.911, 10.054], [6.136, 2.597, 10.389], [3.028, 2.708, 5.96], [8.902, 8.771, 8.689], [8.885, 5.473, 9.031], [8.655, 2.882, 6.857], [9.518, 1.992, 9.412], [5.826, 6.371, 14.0], [3.38, 3.722, 12.196], [3.086, 1.776, 10.268], [10.154, 2.02, 10.949], [7.491, 9.409, 8.217], [9.236, 10.458, 5.13], [0.541, 7.594, 7.648], [4.301, 9.122, 11.342], [6.641, 9.567, 5.102], [3.904, 3.24, 8.309], [10.012, 4.357, 8.679], [7.118, 10.272, 9.624], [6.643, 8.289, 7.416], [3.774, 6.519, 9.54], [6.05, 4.314, 10.526], [0.622, 7.016, 12.144], [7.672, 0.173, 7.208], [2.217, 6.386, 10.084], [0.144, 10.117, 7.415], [0.609, 8.67, 5.247], [5.844, 3.1, 6.546], [0.024, 8.908, 8.496], [0.727, 7.261, 6.047], [7.322, 1.73, 5.022], [0.771, 7.044, 10.548], [2.35, 1.407, 12.667], [4.375, 7.951, 10.181], [1.306, 0.767, 5.49], [0.179, 10.134, 5.785], [6.044, 7.968, 13.651], [0.671, 2.4, 7.463], [9.045, 2.221, 12.057], [3.73, 6.478, 6.314], [7.495, 7.1, 5.288], [4.697, 8.513, 12.792], [7.357, 3.101, 5.928], [7.912, 2.946, 19.108], [3.504, 0.291, 17.518], [7.515, 7.078, 23.55], [3.686, 3.485, 19.828], [5.547, 10.009, 19.225], [8.663, 1.829, 23.978], [0.614, 10.416, 17.7], [8.989, 3.58, 22.165], [8.222, 0.119, 18.754], [9.059, 7.626, 17.454], [3.413, 5.325, 23.976], [1.015, 3.576, 21.972], [0.976, 8.828, 23.931], [3.66, 10.425, 19.403], [2.003, 1.772, 17.41], [8.664, 8.827, 23.978], [10.46, 3.666, 19.359], [6.264, 3.581, 21.965], [7.191, 4.713, 18.626], [6.587, 1.319, 18.94], [2.662, 7.592, 17.191], [7.515, 3.578, 23.552], [3.419, 8.832, 23.974], [6.222, 8.83, 23.919], [4.855, 8.831, 22.445], [0.241, 2.743, 17.621], [10.106, 8.829, 22.456], [3.418, 1.829, 23.974], [3.229, 3.26, 16.823], [3.734, 3.578, 22.157], [10.012, 8.728, 20.222], [1.818, 6.214, 15.806], [3.015, 8.447, 19.163], [3.739, 7.079, 22.165], [3.403, 6.026, 13.268], [4.854, 1.83, 22.444], [7.518, 0.077, 23.551], [0.974, 1.83, 23.933], [10.106, 1.83, 22.457], [2.268, 3.577, 23.555], [10.024, 0.058, 19.378], [10.17, 1.845, 20.28], [8.987, 7.082, 22.16], [6.218, 5.329, 23.922], [2.268, 7.078, 23.556], [6.265, 7.077, 21.963], [1.017, 7.081, 21.971], [4.057, 5.354, 20.426], [3.738, 0.081, 22.158], [10.32, 5.499, 20.376], [2.464, 1.673, 19.441], [2.273, 0.078, 23.556], [1.897, 4.304, 19.304], [9.36, 6.973, 19.297], [9.31, 5.033, 18.113], [6.78, 4.783, 16.705], [4.879, 1.802, 20.245], [0.97, 5.333, 23.923], [4.29, 6.455, 17.122], [8.66, 5.331, 23.974], [4.852, 5.328, 22.447], [4.771, 4.598, 16.599], [6.222, 1.831, 23.918], [7.443, 6.518, 19.42], [5.227, 3.912, 18.553], [10.306, 6.376, 16.354], [2.567, 8.856, 15.692], [8.991, 0.078, 22.165], [1.017, 0.078, 21.976], [6.266, 0.078, 21.965], [0.51, 10.017, 15.601], [10.102, 5.332, 22.45], [1.03, 9.737, 13.458], [8.594, 2.646, 16.094], [10.489, 7.999, 15.165], [8.612, 5.73, 12.786], [9.338, 0.341, 15.179], [1.698, 1.192, 15.504], [1.949, 7.546, 13.878], [6.68, 8.514, 17.408], [2.183, 6.462, 20.15], [5.098, 0.924, 8.739], [4.705, 4.131, 14.599], [8.708, 10.157, 12.819], [1.857, 3.845, 14.419], [4.465, 0.532, 15.187], [6.285, 1.437, 17.064], [9.788, 5.006, 15.032], [6.068, 8.94, 14.934]]}, "structure_after_r2SCAN": {"cell_angstrom": [10.5, 10.5, 29.0], "elements": "O O O O Si O Si O O O O O Si O O Si Si Si O Si Si O O O Si O Si O O Si O O O Si O O O O O Si Si O O Si O O O O O Si Si O O O O O O Si Si O Si O O O Si Si O O Si O O Si O O Hf Hf O O O O O O O O O Hf Hf O Hf O Hf Hf Hf Hf O O Hf O Hf O O O O O O O O Hf Hf O Hf Hf Hf O O O Hf O O O O O O Hf O Hf O O O O O O Hf Hf O O O Hf O O O O Hf Hf O Ba O Ba O O Y Ba Y O O Ba Ba Ba O O O", "tags": "10110000110111101011100100001110110111110001000101110100000011100101001011211212112221121211122221221211121222221122222121121111121221211112221211111111111111111", "positions_angstrom": [[7.501, 7.901, 12.365], [8.443, 6.073, 7.563], [6.059, 4.684, 12.059], [1.37, 6.78, 17.978], [9.724, 2.888, 8.044], [2.887, 0.908, 7.749], [4.263, 3.494, 6.716], [10.034, 6.24, 5.553], [0.735, 8.586, 9.907], [2.832, 9.531, 11.417], [4.219, 4.968, 6.05], [9.828, 6.394, 10.014], [3.743, 1.718, 8.794], [4.92, 5.288, 9.828], [0.893, 2.997, 10.999], [7.697, 0.242, 5.574], [1.669, -0.003, 12.053], [8.454, 5.959, 5.93], [5.246, 0.061, 11.164], [2.446, 2.604, 11.406], [5.054, 5.288, 13.277], [3.634, 6.554, 7.911], [2.22, 6.694, 5.747], [0.418, 0.437, 11.068], [1.938, 1.7, 6.662], [7.77, 4.581, 5.34], [6.352, 8.117, 5.834], [4.83, 7.526, 5.689], [7.584, 4.897, 9.861], [6.048, 0.938, 10.013], [6.189, 2.609, 10.332], [3.028, 2.708, 5.96], [8.904, 8.76, 8.672], [8.907, 5.483, 9.015], [8.655, 2.882, 6.857], [9.461, 1.956, 9.364], [6.072, 6.437, 13.935], [3.315, 3.725, 12.018], [3.073, 1.704, 10.215], [10.137, 1.93, 10.882], [7.491, 9.409, 8.217], [9.236, 10.458, 5.13], [0.541, 7.594, 7.648], [4.4, 9.131, 11.273], [6.641, 9.567, 5.102], [3.904, 3.24, 8.309], [10.012, 4.357, 8.679], [7.144, 10.281, 9.602], [6.643, 8.289, 7.416], [3.831, 6.518, 9.529], [6.109, 4.32, 10.471], [0.684, 6.958, 12.085], [7.672, 0.173, 7.208], [2.275, 6.39, 10.057], [0.144, 10.117, 7.415], [0.609, 8.67, 5.247], [5.844, 3.1, 6.546], [0.024, 8.908, 8.496], [0.727, 7.261, 6.047], [7.322, 1.73, 5.022], [0.82, 7.028, 10.498], [2.302, 1.405, 12.561], [4.463, 7.95, 10.124], [1.306, 0.767, 5.49], [0.179, 10.134, 5.785], [6.293, 7.984, 13.412], [0.671, 2.4, 7.463], [9.053, 2.074, 12.024], [3.73, 6.478, 6.314], [7.495, 7.1, 5.288], [4.863, 8.541, 12.712], [7.357, 3.101, 5.928], [8.391, 2.776, 18.746], [3.876, 0.085, 17.291], [8.047, 6.895, 23.253], [4.117, 3.308, 19.589], [5.969, 9.849, 18.914], [9.195, 1.646, 23.681], [0.991, 10.294, 17.514], [9.521, 3.397, 21.868], [8.597, -0.053, 18.491], [9.407, 7.518, 17.298], [3.944, 5.142, 23.678], [1.547, 3.393, 21.675], [1.508, 8.645, 23.633], [4.089, 10.255, 19.187], [2.411, 1.598, 17.22], [9.196, 8.644, 23.681], [10.875, 3.514, 19.059], [6.795, 3.398, 21.668], [7.628, 4.565, 18.372], [6.992, 1.179, 18.622], [2.993, 7.51, 16.956], [8.047, 3.396, 23.254], [3.95, 8.649, 23.677], [6.754, 8.647, 23.622], [5.386, 8.648, 22.148], [0.688, 2.669, 17.299], [10.638, 8.646, 22.159], [3.95, 1.646, 23.677], [3.675, 3.062, 16.651], [4.266, 3.396, 21.86], [10.472, 8.567, 19.977], [2.128, 6.14, 15.584], [3.428, 8.291, 18.92], [4.271, 6.896, 21.868], [3.677, 6.056, 13.048], [5.386, 1.648, 22.147], [8.05, -0.106, 23.254], [1.506, 1.647, 23.636], [10.638, 1.647, 22.16], [2.8, 3.394, 23.258], [10.376, -0.104, 19.162], [10.628, 1.694, 19.984], [9.519, 6.899, 21.862], [6.75, 5.146, 23.625], [2.8, 6.896, 23.258], [6.797, 6.894, 21.666], [1.549, 6.898, 21.674], [4.534, 5.174, 20.135], [4.27, -0.102, 21.861], [10.786, 5.322, 20.087], [2.906, 1.494, 19.227], [2.804, -0.105, 23.259], [2.342, 4.125, 19.02], [9.773, 6.826, 19.12], [9.716, 4.918, 17.84], [7.139, 4.762, 16.47], [5.337, 1.624, 19.96], [1.502, 5.15, 23.626], [4.587, 6.318, 16.955], [9.192, 5.148, 23.677], [5.384, 5.145, 22.15], [5.14, 4.484, 16.454], [6.754, 1.648, 23.621], [7.863, 6.322, 19.227], [5.697, 3.729, 18.327], [10.632, 6.272, 16.181], [2.875, 8.756, 15.435], [9.523, -0.104, 21.868], [1.548, -0.105, 21.678], [6.798, -0.105, 21.668], [0.816, 9.926, 15.445], [10.634, 5.149, 22.153], [1.128, 9.649, 13.296], [8.97, 2.589, 15.842], [10.76, 7.92, 15.023], [8.819, 5.645, 12.68], [9.654, 0.281, 15.072], [2.078, 1.036, 15.315], [2.16, 7.482, 13.694], [7.019, 8.282, 17.162], [2.672, 6.29, 19.857], [5.139, 0.942, 8.694], [4.949, 4.153, 14.446], [8.869, 9.995, 12.822], [2.144, 3.728, 14.367], [4.796, 0.45, 14.968], [6.662, 1.343, 16.755], [10.11, 4.927, 14.822], [6.559, 9.008, 14.621]]}, "run_times": ["melt and quench of 2 cells with the learned potential PET-MAD, 64 runs (161 atoms): 1,936 to 6,638 s each on 4 vCPUs (AMD EPYC, Intel Xeon).", "r²SCAN relaxation, 128 runs (161 atoms): 107 to 960 s each on 16 vCPUs (AMD EPYC, Intel Xeon).", "HSE06 single point, 4 runs (161 atoms): 423 to 945 s each on 16 vCPUs (AMD EPYC, Intel Xeon)."]}